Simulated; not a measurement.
{"formula": "HgZnTe2", "space_group": "P-4m2", "property": "point defect", "of": {"defect": "Te vacancy"}, "method": {"name": "HSE06 supercell at one k-point, with the atoms held where r²SCAN+rVV10 left them after a search in PBEsol, and corrected for its size", "program": "VASP 6.6.1, with our DFT code for the band gap and the permittivities, and pydefect 0.10.1 for the correction", "known_error": "Seven anion vacancies' levels were 0.5 eV from measured ones on average."}, "notes": ["Only the nearest neighbours are listed, so longer bonds may be left out.", "The remaining notes are on the crystal's structure and ground state.", "The ground state's two gaps alone don't show whether spin–orbit coupling has inverted the bands.", "Without spin–orbit coupling, a narrow gap in r²SCAN+rVV10 of a compound of Sb, Te, Hg or Tl can be too wide as well as too narrow.", "With spin–orbit coupling a gap in r²SCAN+rVV10 is usually too narrow, unless the bands are inverted, so it needn't be nearer the real one than the gap without."], "caution": "Some of these results are doubtful; see the notes after them.", "values": {"host_band_gap_eV": 0.97, "stable_charges": null, "transition_levels": [{"charges": "+2/0", "above_valence_band_eV": null, "below_conduction_band_eV": null}]}, "structure": {"cell": {"a": 4.439, "c": 6.341}, "sites": [["Hg", "1a", 0, 0, 0], ["Zn", "1c", 0.5, 0.5, 0.5], ["Te", "2g", 0, 0.5, 0.2717]], "relaxed_in": "r²SCAN+rVV10", "starting_structure": "a calculated one from the Materials Project"}, "ground_state": {"method": "r²SCAN+rVV10", "program": "our DFT code", "energy_above_hull_meV_per_atom": 11, "magnetic_order": "none"}, "notes_on_the_results": {"notes": ["Charges from +2 to −4 were calculated, in a supercell of 48 atoms whose images lie 11.8 Å apart. There, at one mean-value k-point, away from Γ, VASP relaxed 22 defect structures with PBEsol, and then, with r²SCAN+rVV10, the best at each charge that the defect held. A relaxation stops, often at its first step in the second functional, once it is predicted to gain under 4 meV more in the first or 8 meV in the second, and that gain is counted. One that runs out of steps may have up to 50 meV left. The size correction (after Kumagai and Oba) uses a static permittivity of 14.2 to 17.1 by axis. Across a direct gap of only 0.54 eV that permittivity may be too large, and so the correction too small.", "VASP then ran HSE06 on four of the defect's structures and on the perfect cell, with the atoms held. Those are the states that were stable in r²SCAN or might become so, and the hybrid hasn't tested any other charge. The valence-band top is the perfect cell's highest level, moved by r²SCAN's step from its k-point to the true top, and the gap of 1.0 eV is HSE06's by our DFT code. These values leave out spin–orbit coupling, which narrows the ground state's gap by 0.25 eV.", "As the Fermi level rises through the gap, the defect's charge seems to go from +2 to 0. (+2/0) isn't settled: at a charge of +1, not every starting structure settled in the search for a distortion that traps its electron. Whatever that state's energy, the charges +2 and 0 cross 0.43 eV above the valence-band top and 0.54 eV below the conduction-band bottom. The charge of 0 may not be stable at all, since the state at a charge of +1 may lie lower. No negative state was found to be stable in the gap (though the crossing (0/−1) lies only 0.34 eV inside the conduction band).", "Counting from the valence-band top, the study from r²SCAN+rVV10's energies, in the same gap, has (+2/0) unsettled at 0.17 eV.", "At a charge of +2, its 2 nearest Zn (at first 2.65 Å away) move about 0.65 Å outwards, and its 2 nearest Hg (at first 2.81 Å away) move about 0.6 Å outwards. At a charge of 0, one Hg atom nearby moves 2.7 Å, into the empty site, and then has 2 Zn at 2.92 Å.", "Not every starting structure settled in the search for a distortion that traps an electron at a charge of +2, so a lower state at a charge of +1 may have been missed.", "The remaining notes are on the crystal's structure and ground state.", "Another structure of this formula, one built by analogy in space group I-42d, lies 8 meV per atom below the crystal."]}, "run_times": {"this_property": ["Our DFT code, r²SCAN single point, 2 runs (4 atoms): 7 s (72 k-points) and 8 s (294 k-points) on 4 vCPUs (AMD EPYC).", "Our DFT code, r²SCAN single point with band energies, 2 runs (4 atoms, 245 k-points): 7 s (bands at 3 k-points) and 15 s (bands at 100 k-points) on 4 vCPUs (AMD EPYC).", "Our DFT code, HSE06 single point (4 atoms, 108 k-points): 26 s on 16 vCPUs (Intel Xeon).", "Our DFT code, r²SCAN single point with band energies (4 atoms, 245 k-points, bands at 4 k-points): 8 s on 4 vCPUs (Intel Xeon).", "Our DFT code, r²SCAN DFPT Γ-point phonons, permittivity and Born charges with their ground state (4 atoms, 294 k-points, further k-points of its own for the field's response): 88 s on 16 vCPUs (Intel Xeon).", "pydefect, finite-size charge corrections, 29 runs: 1 to 4 s each on 4 vCPUs, summing to 64 s.", "Its runs, timed or not, include those on the perfect crystal, and the semilocal search for the defect's structures."]}}